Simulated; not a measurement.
{"material": "Os(0001) on YF₃(111) (β-YF₃ structure)", "family": "metal films on oxides and halides", "design": {"metal": "Os(0001)", "substrate": "YF3(111)"}, "interface": "Os(0001) on YF₃(111) (β-YF₃ structure)", "metal_structure": "hcp", "model": "A clean film on a clean face, at 0 K. It is strained to a common cell with at least six of its atoms to a layer, and never to a smaller one or a multiple of that, even where the two lattices match, so it usually meets the face at many different sites. The work of adhesion is the work to part them, or twice the metal's surface energy if that is less. The contact angle follows from it by the Young–Dupré equation.", "method": "r²SCAN+rVV10 with PAW at 450 eV, in the DFT code. The learned potential PET-MAD searched for the face's reconstruction and the film's placing, and DFT relaxed the lowest that it found, with the ceramic's lower half held and the film's outer layers rigid. There is no dipole correction. Each material's crystal and surface energy, and an insulator's band edges, were calculated once beforehand, and aren't among this design's timed runs.", "check_against_measurements": {"summary": "The work of adhesion was compared with published wetting, mostly read at second hand (Harding 1970, Ogino 1973, Li 1992, Gladkikh 2015, and others). Nearly all is of liquid drops, whose works were divided by 0.78, the median ratio of the liquids' measured tensions to the calculated surface energies. On 46 pairs, changes were 0.73 J/m² off, against 0.84 for predicting none, but changes of substrate alone were no better than predicting none, and Fe, Co and Ni on silica came out about 1 J/m² too low. So the least change is supported only for a change of metal. A single contact angle, fitted to all pairs, does better, at 0.60. Pairs that reacted in the laboratory were left out, though some are allowed here, such as Ti on MgO. The angle was not scored, and the height and the barrier are unchecked. Three pairs that were found later, on Y₂O₃ and BaTiO₃, were missed by 0.4 to 0.6 J/m², and leave those figures nearly as they are. Only 16 of the listed crystals were compared, so the rest are unchecked, as are films of Sb, Bi and compounds.", "properties": {"work of adhesion": {"bar": "missed, with an error in a change of 0.73 J/m² where at most 0.45 was allowed, and 73% of signs right where 80% were needed", "least_change_taken_as_resolved": "0.8 J/m²"}}, "failed": {"a work of adhesion's change between two substrates": "an error in a change of 0.68 J/m², against a bar of 0.45 and 0.60 for predicting no change"}}, "work_of_adhesion_J_per_m2": 0.7, "work_to_part_J_per_m2": 0.7, "work_to_part_before_sides_relax_J_per_m2": 1.06, "work_to_part_by_PET_MAD_J_per_m2": 0.45, "given_back_as_sides_relax_J_per_m2": {"film": 0.04, "ceramic": 0.32}, "contact_angle_degrees": 144, "metal_surface_energy_J_per_m2": 3.64, "ceramic_surface_energy_mean_of_both_faces_J_per_m2": 0.97, "first_layer_above_highest_ceramic_atom_angstrom": 2.1, "first_layer_to_nearest_ceramic_atom": {"Os–F": {"least_angstrom": 2.18, "mean_angstrom": 2.88, "film_atoms": 18, "film_atoms_near_the_least": 7, "near_means_within_angstrom": 0.35}, "Os–Y": {"least_angstrom": 3.0, "mean_angstrom": 3.73, "film_atoms": 18, "film_atoms_near_the_least": 2, "near_means_within_angstrom": 0.35}}, "in_the_top_angstrom_of_a_cell_of_the_bare_face": "4 F", "area_angstrom2": 119.0, "film_principal_strains": [0.0476, -0.0221], "angle_as_laid_between_film_shortest_in_plane_bond_and_face_shortest_repeat_degrees": 9.0, "k_mesh": [3, 2, 1], "electron_barrier_with_HSE06_edges_eV": 4.36, "ceramic_HSE06_gap_on_its_mesh_eV": 10.32, "barrier_range_over_the_middle_atoms_eV": 0.91, "barrier_definition": "The bulk's HSE06 conduction edge, lined up on the electrostatic potential at the slab's middle atoms, less the slab's r²SCAN+rVV10 Fermi level. The range is the span of those atoms' line-ups. That span is between single sites of a thin, relaxed slab, and isn't the mean's error. In 173 test designs the innermost atoms alone moved the mean by at most about 0.25 eV.", "bulk_HSE06_and_r2SCAN_edges_seconds_on_16_CPUs": 31, "crystals": ["YF₃ is indexed in Pnma, with a = 6.364 Å, b = 6.838 Å, c = 4.347 Å, as DFT relaxed it. It started from the Crystallography Open Database's entry 4124705, which PET-MAD relaxed first."], "structure_relaxed_by_PET_MAD": {"cell_angstrom": [[2.452, 7.723, 0.0], [-12.963, 7.723, 0.0], [0.0, 0.0, 28.795]], "elements": ["F", "F", "F", "F", "F", "F", "F", "F", "Y", "Y", "F", "F", "F", "F", "Y", "Y", "Y", "Y", "F", "F", "F", "F", "Y", "Y", "F", "F", "F", "F", "F", "F", "F", "F", "F", "F", "F", "F", "F", "F", "F", "F", "Y", "Y", "F", "F", "F", "F", "Y", "Y", "Y", "Y", "F", "F", "F", "F", "Y", "Y", "F", "F", "F", "F", "F", "F", "F", "F", "F", "F", "F", "F", "F", "F", "F", "F", "Y", "Y", "F", "F", "F", "F", "Y", "Y", "Y", "Y", "F", "F", "F", "F", "Y", "Y", "F", "F", "F", "F", "F", "F", "F", "F", "Os", "Os", "Os", "Os", "Os", "Os", "Os", "Os", "Os", "Os", "Os", "Os", "Os", "Os", "Os", "Os", "Os", "Os", "Os", "Os", "Os", "Os", "Os", "Os", "Os", "Os", "Os", "Os", "Os", "Os", "Os", "Os", "Os", "Os", "Os", "Os", "Os", "Os", "Os", "Os", "Os", "Os", "Os", "Os", "Os", "Os", "Os", "Os", "Os", "Os", "Os", "Os", "Os", "Os", "Os", "Os", "Os", "Os", "Os", "Os", "Os", "Os", "Os", "Os", "Os", "Os", "Os", "Os", "Os", "Os", "Os", "Os"], "positions_angstrom": [[-0.987, 6.795, 5.5], [-8.694, 6.795, 5.5], [-4.202, 9.052, 5.818], [-11.909, 9.052, 5.818], [-0.97, 3.662, 6.091], [-6.226, 11.386, 6.091], [-3.184, 5.338, 6.112], [-8.44, 13.062, 6.112], [-2.946, 7.451, 6.529], [-10.653, 7.451, 6.529], [-5.092, 3.462, 6.693], [-10.348, 11.185, 6.693], [-1.115, 8.984, 6.56], [-8.822, 8.984, 6.56], [0.453, 7.324, 7.004], [-7.254, 7.324, 7.004], [-2.931, 3.373, 7.166], [-8.186, 11.096, 7.166], [-1.232, 1.601, 7.388], [-6.487, 9.324, 7.388], [-5.026, 6.955, 7.369], [-10.282, 14.678, 7.369], [0.62, 2.959, 7.475], [-4.636, 10.682, 7.475], [0.86, 5.274, 7.773], [-6.847, 5.274, 7.773], [-1.487, 6.739, 8.098], [-9.194, 6.739, 8.098], [-3.244, 8.944, 8.188], [-10.951, 8.944, 8.188], [-1.248, 3.982, 8.595], [-6.503, 11.705, 8.595], [-3.598, 4.926, 8.676], [-8.853, 12.649, 8.676], [0.817, 7.484, 9.17], [-6.89, 7.484, 9.17], [-3.288, 2.166, 9.217], [-8.543, 9.89, 9.217], [-5.745, 3.548, 9.325], [-11.0, 11.272, 9.325], [-5.464, 5.787, 9.659], [-10.72, 13.51, 9.659], [0.08, 1.859, 9.786], [-5.176, 9.582, 9.786], [-3.614, 7.111, 9.885], [-11.321, 7.111, 9.885], [-1.919, 5.578, 10.058], [-7.174, 13.301, 10.058], [-2.999, 9.286, 10.396], [-10.695, 9.29, 10.378], [-1.282, 7.754, 10.62], [-8.994, 7.756, 10.613], [0.287, 5.265, 10.707], [-7.41, 5.276, 10.698], [-1.888, 1.393, 10.768], [-7.14, 9.128, 10.784], [-1.596, 3.584, 11.158], [-6.829, 11.334, 11.16], [-3.997, 4.942, 11.264], [-9.294, 12.698, 11.292], [1.915, 7.336, 11.348], [-5.718, 7.421, 11.339], [-1.291, 9.95, 11.859], [-9.001, 10.019, 11.764], [-3.614, 10.887, 11.988], [-11.349, 10.866, 11.946], [-1.631, 5.876, 12.339], [-9.313, 5.888, 12.304], [-3.388, 8.145, 12.388], [-11.134, 8.119, 12.344], [-0.561, 1.834, 12.712], [-5.772, 9.662, 12.725], [-0.232, 4.096, 12.94], [-5.442, 11.925, 12.918], [0.067, 7.867, 13.162], [-7.629, 7.984, 12.991], [1.629, 5.41, 13.169], [-6.02, 5.54, 12.988], [-4.318, 3.905, 13.312], [-9.597, 11.551, 13.323], [2.226, 7.487, 13.521], [-5.479, 7.618, 13.549], [-3.781, 6.098, 13.933], [-8.996, 13.712, 13.891], [-2.227, 3.697, 13.807], [-7.434, 11.5, 13.807], [-1.925, 7.453, 13.976], [-9.63, 7.448, 13.886], [-1.63, 9.646, 14.51], [-9.401, 9.579, 14.259], [-3.751, 11.459, 14.592], [-11.628, 11.023, 14.524], [-0.607, 5.568, 14.607], [-8.108, 5.884, 14.53], [-4.0, 8.758, 14.696], [-11.677, 8.336, 14.759], [-1.777, 16.901, 16.853], [-3.418, 11.812, 16.82], [-6.173, 11.414, 16.905], [-2.586, 14.36, 16.898], [-5.316, 13.995, 16.821], [-8.023, 13.537, 16.914], [-8.247, 20.934, 16.878], [-4.503, 16.598, 16.867], [-7.122, 16.109, 16.934], [-9.854, 15.761, 16.855], [-12.547, 15.288, 16.872], [-6.337, 18.691, 16.919], [-9.092, 18.402, 16.831], [-11.781, 17.848, 16.886], [-14.458, 17.412, 16.818], [-10.996, 20.466, 16.856], [-13.68, 20.017, 16.898], [-12.873, 22.543, 16.944], [-3.021, 10.263, 18.916], [-2.214, 12.827, 18.962], [-4.91, 12.44, 18.94], [-1.413, 15.436, 18.987], [-4.114, 15.006, 18.938], [-6.781, 14.556, 18.963], [-9.515, 14.184, 18.964], [-3.263, 17.571, 18.951], [-5.959, 17.136, 19.006], [-8.699, 16.774, 18.958], [-11.379, 16.294, 18.95], [-7.619, 11.997, 18.992], [-7.884, 19.324, 18.959], [-10.576, 18.882, 18.938], [-13.292, 18.433, 18.947], [-9.759, 21.442, 18.958], [-12.451, 21.0, 18.994], [-14.094, 15.88, 18.965], [-1.758, 17.003, 21.14], [-3.393, 11.854, 21.14], [-6.098, 11.425, 21.14], [-2.575, 14.428, 21.14], [-5.281, 13.999, 21.14], [-7.986, 13.57, 21.14], [-8.24, 20.864, 21.14], [-4.464, 16.574, 21.14], [-7.169, 16.145, 21.14], [-9.874, 15.716, 21.14], [-12.579, 15.286, 21.14], [-6.352, 18.719, 21.14], [-9.057, 18.29, 21.14], [-11.762, 17.861, 21.14], [-14.467, 17.432, 21.14], [-10.945, 20.435, 21.14], [-13.65, 20.006, 21.14], [-12.833, 22.581, 21.14], [-3.036, 10.281, 23.296], [-2.218, 12.855, 23.296], [-4.924, 12.426, 23.296], [-1.401, 15.43, 23.296], [-4.106, 15.0, 23.296], [-6.812, 14.571, 23.296], [-9.517, 14.142, 23.296], [-3.289, 17.575, 23.296], [-5.994, 17.146, 23.296], [-8.7, 16.717, 23.296], [-11.405, 16.288, 23.296], [-7.629, 11.997, 23.296], [-7.883, 19.291, 23.296], [-10.588, 18.862, 23.296], [-13.293, 18.433, 23.296], [-9.771, 21.436, 23.296], [-12.476, 21.007, 23.296], [-14.11, 15.859, 23.296]]}, "structure_relaxed_by_DFT": {"cell_angstrom": [[2.452, 7.723, 0.0], [-12.963, 7.723, 0.0], [0.0, 0.0, 28.795]], "elements": ["F", "F", "F", "F", "F", "F", "F", "F", "Y", "Y", "F", "F", "F", "F", "Y", "Y", "Y", "Y", "F", "F", "F", "F", "Y", "Y", "F", "F", "F", "F", "F", "F", "F", "F", "F", "F", "F", "F", "F", "F", "F", "F", "Y", "Y", "F", "F", "F", "F", "Y", "Y", "Y", "Y", "F", "F", "F", "F", "Y", "Y", "F", "F", "F", "F", "F", "F", "F", "F", "F", "F", "F", "F", "F", "F", "F", "F", "Y", "Y", "F", "F", "F", "F", "Y", "Y", "Y", "Y", "F", "F", "F", "F", "Y", "Y", "F", "F", "F", "F", "F", "F", "F", "F", "Os", "Os", "Os", "Os", "Os", "Os", "Os", "Os", "Os", "Os", "Os", "Os", "Os", "Os", "Os", "Os", "Os", "Os", "Os", "Os", "Os", "Os", "Os", "Os", "Os", "Os", "Os", "Os", "Os", "Os", "Os", "Os", "Os", "Os", "Os", "Os", "Os", "Os", "Os", "Os", "Os", "Os", "Os", "Os", "Os", "Os", "Os", "Os", "Os", "Os", "Os", "Os", "Os", "Os", "Os", "Os", "Os", "Os", "Os", "Os", "Os", "Os", "Os", "Os", "Os", "Os", "Os", "Os", "Os", "Os", "Os", "Os"], "positions_angstrom": [[-0.987, 6.795, 5.5], [-8.694, 6.795, 5.5], [-4.202, 9.052, 5.818], [-11.909, 9.052, 5.818], [-0.97, 3.662, 6.091], [-6.226, 11.386, 6.091], [-3.184, 5.338, 6.112], [-8.44, 13.062, 6.112], [-2.946, 7.451, 6.529], [-10.653, 7.451, 6.529], [-5.092, 3.462, 6.693], [-10.348, 11.185, 6.693], [-1.115, 8.984, 6.56], [-8.822, 8.984, 6.56], [0.453, 7.324, 7.004], [-7.254, 7.324, 7.004], [-2.931, 3.373, 7.166], [-8.186, 11.096, 7.166], [-1.232, 1.601, 7.388], [-6.487, 9.324, 7.388], [-5.026, 6.955, 7.369], [-10.282, 14.678, 7.369], [0.62, 2.959, 7.475], [-4.636, 10.682, 7.475], [0.86, 5.274, 7.773], [-6.847, 5.274, 7.773], [-1.487, 6.739, 8.098], [-9.194, 6.739, 8.098], [-3.244, 8.944, 8.188], [-10.951, 8.944, 8.188], [-1.248, 3.982, 8.595], [-6.503, 11.705, 8.595], [-3.598, 4.926, 8.676], [-8.853, 12.649, 8.676], [0.817, 7.484, 9.17], [-6.89, 7.484, 9.17], [-3.288, 2.166, 9.217], [-8.543, 9.89, 9.217], [-5.745, 3.548, 9.325], [-11.0, 11.272, 9.325], [-5.464, 5.787, 9.659], [-10.72, 13.51, 9.659], [0.08, 1.859, 9.786], [-5.176, 9.582, 9.786], [-3.614, 7.111, 9.885], [-11.321, 7.111, 9.885], [-1.919, 5.578, 10.058], [-7.174, 13.301, 10.058], [-2.996, 9.285, 10.401], [-10.693, 9.29, 10.385], [-1.289, 7.749, 10.59], [-8.996, 7.754, 10.588], [0.284, 5.266, 10.661], [-7.414, 5.277, 10.657], [-1.894, 1.37, 10.798], [-7.14, 9.115, 10.806], [-1.597, 3.572, 11.123], [-6.826, 11.332, 11.125], [-4.004, 4.932, 11.231], [-9.297, 12.681, 11.254], [1.93, 7.322, 11.33], [-5.707, 7.411, 11.313], [-1.3, 9.958, 11.829], [-9.0, 10.028, 11.736], [-3.625, 10.883, 11.97], [-11.353, 10.862, 11.926], [-1.616, 5.858, 12.305], [-9.306, 5.885, 12.266], [-3.377, 8.181, 12.365], [-11.134, 8.151, 12.316], [-0.564, 1.823, 12.681], [-5.777, 9.653, 12.677], [-0.236, 4.076, 12.914], [-5.446, 11.924, 12.898], [0.042, 7.872, 13.033], [-7.631, 7.98, 12.931], [1.614, 5.398, 13.119], [-6.038, 5.53, 12.939], [-4.336, 3.903, 13.291], [-9.607, 11.561, 13.302], [2.196, 7.478, 13.517], [-5.481, 7.612, 13.534], [-3.78, 6.102, 13.817], [-9.007, 13.738, 13.795], [-2.242, 3.678, 13.741], [-7.444, 11.5, 13.731], [-1.922, 7.444, 13.938], [-9.635, 7.45, 13.847], [-1.66, 9.646, 14.478], [-9.438, 9.576, 14.196], [-3.767, 11.476, 14.58], [-11.66, 11.022, 14.516], [-0.583, 5.521, 14.585], [-8.104, 5.886, 14.49], [-4.06, 8.827, 14.671], [-11.731, 8.363, 14.735], [-1.766, 16.92, 16.817], [-3.407, 11.838, 16.783], [-6.172, 11.426, 16.866], [-2.592, 14.392, 16.846], [-5.31, 14.015, 16.794], [-8.024, 13.562, 16.862], [-8.235, 20.916, 16.838], [-4.495, 16.587, 16.824], [-7.119, 16.124, 16.873], [-9.857, 15.757, 16.825], [-12.547, 15.308, 16.816], [-6.329, 18.717, 16.861], [-9.083, 18.385, 16.801], [-11.79, 17.87, 16.836], [-14.458, 17.427, 16.786], [-10.994, 20.501, 16.811], [-13.669, 20.037, 16.852], [-12.856, 22.559, 16.886], [-3.03, 10.287, 18.875], [-2.214, 12.852, 18.895], [-4.904, 12.44, 18.898], [-1.403, 15.444, 18.919], [-4.108, 15.018, 18.894], [-6.804, 14.592, 18.905], [-9.52, 14.177, 18.895], [-3.274, 17.589, 18.892], [-5.975, 17.156, 18.936], [-8.685, 16.762, 18.906], [-11.395, 16.314, 18.892], [-7.615, 12.012, 18.915], [-7.878, 19.321, 18.899], [-10.581, 18.889, 18.889], [-13.28, 18.444, 18.892], [-9.762, 21.465, 18.909], [-12.464, 21.026, 18.923], [-14.091, 15.883, 18.912], [-1.769, 17.013, 21.034], [-3.403, 11.864, 21.034], [-6.109, 11.435, 21.034], [-2.586, 14.439, 21.034], [-5.291, 14.01, 21.034], [-7.997, 13.581, 21.034], [-8.25, 20.875, 21.034], [-4.474, 16.584, 21.034], [-7.179, 16.155, 21.034], [-9.885, 15.726, 21.034], [-12.59, 15.297, 21.034], [-6.362, 18.729, 21.034], [-9.068, 18.3, 21.034], [-11.773, 17.871, 21.034], [-14.478, 17.442, 21.034], [-10.956, 20.446, 21.034], [-13.661, 20.017, 21.034], [-12.844, 22.591, 21.034], [-3.046, 10.291, 23.19], [-2.229, 12.866, 23.19], [-4.934, 12.436, 23.19], [-1.412, 15.44, 23.19], [-4.117, 15.011, 23.19], [-6.822, 14.582, 23.19], [-9.528, 14.153, 23.19], [-3.3, 17.585, 23.19], [-6.005, 17.156, 23.19], [-8.71, 16.727, 23.19], [-11.416, 16.298, 23.19], [-7.64, 12.007, 23.19], [-7.893, 19.302, 23.19], [-10.598, 18.872, 23.19], [-13.304, 18.443, 23.19], [-9.781, 21.447, 23.19], [-12.487, 21.018, 23.19], [-14.121, 15.869, 23.19]]}, "run_times": ["search of a film's placings with PET-MAD (168 atoms): 173 s on 16 vCPUs (AMD EPYC).", "r²SCAN+rVV10 relaxation of a slab, 5 runs (72 to 168 atoms): 94 to 1,049 s each on 16 vCPUs (AMD EPYC, Intel Xeon).", "r²SCAN+rVV10 levels of a slab (168 atoms): 109 s on 16 vCPUs (AMD EPYC)."]}